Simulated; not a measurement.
{"formula": "Rh", "space_group": "P6_3/mmc", "property": "surface energy and work function", "of": {"face": "(1 0 -1 0)", "termination": "Rh, with 2 Rh at 0.78 Å beneath it as cut"}, "method": {"name": "r²SCAN on a slab", "program": "dft", "known_error": "In our r²SCAN tests, work functions were 0.2 eV too low on average and up to 0.7 (37 faces of 16 crystals), and five elements' mean surface energies within 21% of measurement; compounds' are untested."}, "notes": ["The surface stress is rough: in our test on one face of a metal, it went from 0.8 to 1.9 N/m with the mesh and the thickness.", "The cut breaks 50.9 Rh–Rh (2.69 Å) bonds per nm², for the two new faces together.", "The slab is bare and stoichiometric. A learned potential (PET-OMat) chose its cut and starting positions, from which r²SCAN relaxed it. A reconstruction may have been missed, and no other thickness was tried."], "caution": "The crystal's structure or ground state is in some doubt; see the notes after the results.", "values": {"surface_energy_J_per_m2": 2.35, "work_function_eV": 5.04, "tensile_surface_stress_averaged_over_directions_N_per_m": 2.6, "outer_atoms_move_out_from_slab_middle_A": {"Rh": -0.14}}, "measured": ["Measured on Rh (Fm-3m): work function 4.6 eV (photoelectric).", "Measured on Rh (Fm-3m): work function 5.03 eV (photoelectric).", "Measured on Rh (phase not stated): work function 4.8 eV (Richardson constant also fitted, thermionic emission)."], "structure": {"cell": {"a": 2.689, "c": 8.776}, "sites": [["Rh", "2a", 0, 0, 0], ["Rh", "2c", "1/3", "2/3", 0.25]], "relaxed_in": "r²SCAN", "starting_structure": "a calculated one from the Alexandria database", "slab": {"atoms": 28, "thickness_A": 16.3, "surface_cell": {"a": 2.69, "b": 8.78, "gamma": 90.0}}}, "ground_state": {"method": "r²SCAN", "program": "dft", "energy_above_hull_meV_per_atom": 22, "magnetic_order": "none"}, "notes_on_the_results": {"notes": ["The remaining notes are on the crystal's structure and ground state.", "Another structure of this formula, a measured one (COD 9008482) in space group Fm-3m, lies 22 meV per atom below the crystal."]}, "run_times": {"this_property": ["The learned potential PET-OMat, first guess at the structure, which DFT may not use (4 atoms): 6 s on 4 vCPUs (AMD EPYC).", "The learned potential PET-OMat, screening and relaxations of candidate slabs, 3 runs (at most 112 atoms): from 21 s (1 face) to 84 s (14 faces) on 16 vCPUs (AMD EPYC), summing to 2.2 min.", "r²SCAN relaxation in a fixed cell (8 atoms, 196 k-points, cell with vacuum, 3 steps): 28 s on 4 vCPUs (Intel Xeon).", "r²SCAN relaxation in a fixed cell, 3 runs (cell with vacuum): from 59 s (28 atoms, 70 k-points, 5 steps) to 3.0 min (56 atoms, 28 k-points, 6 steps) on 16 vCPUs (Intel Xeon), summing to 5.8 min.", "r²SCAN single point, 5 runs: from 12 s (4 atoms, 3,528 k-points) to 2.3 min (8 atoms, 1,827 k-points) on 4 vCPUs (Intel Xeon), summing to 6.6 min.", "r²SCAN single point, 3 runs (cell with vacuum): from 30 s (28 atoms, 147 k-points) to 2.2 min (56 atoms, 63 k-points) on 16 vCPUs, summing to 3.6 min.", "Together these used 3.6 vCPU-hours.", "These runs were for 4 cuts of its faces together."]}}